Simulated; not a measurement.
{"formula": "Ca2Rh2In", "space_group": "C2/c", "property": "optical response and colour of a metal", "method": {"name": "r²SCAN", "program": "dft", "known_error": "In our tests on 21 metals, its reflectance near 633 nm missed the measured one by 4 percentage points in the median, but by 19 to 28 in copper, TiN and AuAl₂, and in an earlier test by 38 in VN."}, "notes": ["The spectrum is that of independent particles, without local fields or spin–orbit coupling. The free electrons' damping isn't calculated, but taken as 0.1 eV. The transitions between bands are smeared by 0.1 eV, and their lifetimes, which would smooth peaks and dips, are left out.", "A reflectance is a flat surface's at normal incidence, and the colour is that of its mirror reflection in daylight. They and ε are means over polarisations. The film is free-standing and has that mean ε, and the sunlight is AM1.5G. The sphere is far smaller than the wavelength, and a value for a range is a mean over photon energy.", "The lowest plasmon is taken as the first energy at which ε₁ rises through zero with an ε₂ under 2, or under 5 if that zero is sharp. The strongest peak of energy loss can lie far higher. Over 8 eV ε₁ often grazes zero, so the plasmon can be many eV wide, and another zero could have counted. Its energy hasn't been tested against measurement."], "structure": {"cell": {"a": 10.242, "b": 5.657, "c": 7.911, "beta": 104.32}, "sites": [["Ca", "8f", 0.1471, 0.1445, 0.1455], ["Rh", "8f", 0.1415, 0.3499, 0.5098], ["In", "4e", 0, 0.6214, 0.25]], "relaxed_in": "r²SCAN", "starting_structure": "a calculated one, made by putting other elements into a structure from the Materials Project or the Crystallography Open Database and relaxing it with the learned potential PET-OMat"}, "values": {"unscreened_plasma_energy_of_free_electrons_eV": 3.08, "least_unscreened_plasma_energy_over_polarisations_eV": 2.82, "polarisation_of_plasmon_and_onset": "in the direction in which the crystal conducts best", "lowest_plasmon_eV": 10.39, "interband_onset_eV": null, "reflectance_percent": {"450 nm": 53, "550 nm": 53, "633 nm": 53, "650 nm": 53}, "permittivity_at_633_nm": {"ε1": -0.46, "ε2": 20}, "interband_ε2": {"0.5 eV": 50, "0.75 eV": 37, "1 eV": 26, "1.25 eV": 20, "1.5 eV": 20, "2 eV": 19, "3 eV": 10, "5 eV": 3.6}, "plasmonic_quality_−ε1/ε2_at_633_nm": 0.02, "colour_CIELAB": {"L*": 78, "a*": -1, "b*": 0, "C*": 1}, "sunlight_absorbed_by_an_opaque_piece_percent": 45, "daylight_through_a_10_nm_film_percent": 26, "width_of_hyperbolic_range_eV": 0.0, "absorption_of_a_small_sphere_in_water_um2_per_um3": {"400 to 700 nm": 18, "700 to 1350 nm": 6.2}, "mean_interband_ε2_from_800_to_2500_nm": 29}, "ground_state": {"method": "r²SCAN", "program": "dft", "energy_above_hull_meV_per_atom": 14, "magnetic_order": "none"}, "notes_on_the_results": {"notes": ["The free electrons' plasma energy is 3.08 eV (3.4 at 24° from a, 3.0 along b and 2.8 at 38° from c). The plasmon is given for light polarised in the direction in which the crystal conducts best. That polarisation's ε₁ first rises through zero at 5.79 eV, but with an ε₂ of 3.1 that is too damped to count as a plasmon. With such a loss a zero counts only if its width is under a fifth of its energy, and this one's width is more than that energy. The lowest zero that is sharp, or has little loss, is the plasmon at 10.39 eV.", "For light polarised in the direction in which the crystal conducts best, the ε₂ of the transitions between bands is already over 1 at 0.3 eV, the lowest energy that is looked at, so no onset is given. A clear window, in which it stays under 1 just above the plasmon, is looked for only where the plasmon lies under 5 eV.", "At 633 nm, by axis, ε is −4.6 + 24i at 26° from c, 0.85 + 21i at 40° from a and 2.4 + 15i along b. Depending on the polarisation, the reflectance runs from 46 to 60%, a contrast of 14 points.", "Between 0.5 and 5 eV, a small sphere of it in water absorbs with its most prominent peak at 4.82 eV, where its cross-section for each volume is 118 μm² per μm³ and ε is −2.4 + 3.1i for the polarisation that absorbs most. The sphere's plasmon needs ε₁ near −3.5 and a small ε₂.", "From 0.45 eV to 2.96 eV, ε₁ is negative for one polarisation and positive for another, and that is the widest of several such stretches. But to count as hyperbolic it has to be larger in size than ε₂ in both, and no such range is 0.05 eV wide. Within that stretch it comes nearest at 2.20 eV, where ε is −7.4 + 19i at 23° from c and 4.3 + 13i along b.", "The remaining notes are on the crystal's structure and ground state.", "The crystal lies 14 meV per atom above another structure of this formula, one from OQMD in space group Immm."]}, "run_times": {"this_property": ["r²SCAN single point with independent-particle optics (10 atoms, 300 k-points, 150-point k-mesh for the optics, 171 bands, k·p interpolation between the k-points): 60 s on 16 vCPUs (AMD EPYC)."]}}